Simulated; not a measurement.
{"title": "AsH₂C(CH₃)₃(g) → AsHC(CH₃)₃* + H*, at neighbouring atoms of two dimers in one row (bare Ge and bare Ge) on Ge(001)-2×1", "sort": "dissociative adsorption", "process": "epitaxy on Ge from the vapour, or its doping, pretreatment or contamination", "equation": "AsH₂C(CH₃)₃(g) → AsHC(CH₃)₃* + H*", "surface": "Ge(001)-2×1: rows of dimers, eight to a cell. It is clean. The site is neighbouring atoms of two dimers in one row (Ge and Ge), which are bare. In the equation, * marks a group on the surface.", "molecules": ["tert-butylarsine"], "series": [{"series": "dissociative adsorption, as the reaction changes (crystal: Ge; face: (001)-2×1; cover of the other sites: none; at neighbouring atoms of two dimers in one row (bare Ge and bare Ge))", "what_changes": "the reaction", "here": "AsH₂C(CH₃)₃(g) → AsHC(CH₃)₃* + H*"}, {"series": "dissociative adsorption, as the crystal changes (reaction: AsH₂C(CH₃)₃(g) → AsHC(CH₃)₃* + H*; face: (001)-2×1; cover of the other sites: none; site: neighbouring atoms of two dimers in one row)", "what_changes": "the crystal", "here": "Ge, at neighbouring atoms of two dimers in one row (bare Ge and bare Ge)"}, {"series": "dissociative adsorption, as the site changes (reaction: AsH₂C(CH₃)₃(g) → AsHC(CH₃)₃* + H*; crystal: Ge; face: (001)-2×1; cover of the other sites: none)", "what_changes": "the site", "here": "at neighbouring atoms of two dimers in one row (bare Ge and bare Ge)"}, {"series": "dissociative adsorption, as the site's atoms change (reaction: AsH₂C(CH₃)₃(g) → AsHC(CH₃)₃* + H*; crystal: Ge; face: (001)-2×1; cover of the other sites: none; site: neighbouring atoms of two dimers in one row)", "what_changes": "the site's atoms", "here": "at neighbouring atoms of two dimers in one row (bare Ge and bare Ge)"}], "method": {"slab": "The slab has 7 atomic layers, and was built at the bulk's r²SCAN+rVV10 lattice constants. Its lowest two layers are held, as is the underside's ending of H. The top's reconstruction and cover were chosen, and weren't tested against others. For this record DFT relaxed all but the 64 held atoms of the slab's 144 (Ge₁₁₂H₃₂), in a periodic cell of 16.00 by 16.00 Å at 90° (2.56 nm²) that is 27.5 Å high.", "dft": "Plane-wave PAW DFT in our DFT code, with a cutoff of 510 eV (around which the plane waves fade out), the single k-point (0.25, 0.25), Gaussian smearing of 0.02 eV and a dipole correction. Each gas is one molecule in a box, at the same cutoff. Structures were converged on r²SCAN+rVV10's own forces, to 0.03 eV/Å unless a doubt says otherwise, by our optimiser, in which a learned potential only chooses the next point. Each energy is then a single point with a search for lower electronic states, magnetic ones included. The values in HSE06-D3(BJ), rev-vdW-DF2 and RPBE are such single points on r²SCAN+rVV10's structures, and not those methods' own minima or saddles. RPBE has no dispersion term, so can put a state that dispersion binds, as it does a large adsorbed molecule, far too high.", "search": "Paths were searched with the potential PET-MAD (PET-MAD-S 1.6, learned from r²SCAN without spin), with D3(BJ) added. From 2 choices of reacting atoms it relaxed 112 poses with the bonds half made, tried to climb from 16 of them to saddles, and drove the bonds from 10 other starts, and found 23 paths, repeats included. 4 of the lowest paths were then tried in DFT. The record gives one that runs downhill from the gas if there is one, and otherwise the lowest, preferring those without side reactions. Each saddle has a negative curvature in DFT, and was followed down on both sides. A lower path, or another reaction altogether, may exist. Any barrier between the gas and the path's start wasn't searched for in DFT.", "zero_point_terms": "They are harmonic, from the vibrations of 11 atoms at and around the reacting bonds, with all the others held. Each is for r²SCAN+rVV10's own states, and needn't suit a method whose value is between others. None is given for a value whose free molecule isn't wholly among those atoms.", "warnings": "The optimiser's points go through the program's interface for dynamics, which can warn of a trajectory's energy whenever the search jumps to an unrelated structure. A real change of electronic state at a given structure shows against its single point, and is then listed as a doubt."}, "known_errors": ["This sort of step missed our check against measurements. Against 3 measured activation energies of hydrides' and HCl's sticking on Si(001) and Ge(001), with zero-point terms added and the lowest of our mechanisms for each, r²SCAN+rVV10 was off by 0.33 eV on average (98% of their mean size), and too low in each. On the same structures the error was 0.26 eV (77%) in HSE06-D3(BJ), 0.21 eV (62%) in rev-vdW-DF2, 0.19 eV (57%) in RPBE. An apparent activation energy of sticking is only a rough measure of the saddle's energy from the gas.", "In 94 random steps of this kind, a second search with two to four times the tries found a path more than 0.1 eV lower, or one with no barrier, in 6, where barriers averaged 1.0 eV. Six slower ones hadn't ended, and neither search can find a mechanism that wasn't among its routes.", "On our structures, mostly of non-metals, VASP's single points repeated 133 of r²SCAN+rVV10's barriers to 0.008 eV on average (1% of their mean size), and 159 reaction energies to 0.012 eV (1%). A finer k-mesh moved such values by under 0.01 eV on average (under 1%), and by 0.17 eV at most.", "Energies are electronic ones, extrapolated to no smearing, with no zero-point, thermal or entropy terms and no spin–orbit coupling. They hold for this slab and coverage, and the slab's size wasn't varied for this case."], "reacting_bonds": {"site_and_mechanism": "AsHC(CH₃)₃ goes to a surface Ge atom and H to the other", "bonds_to_form": ["As145–Ge11", "H159–Ge15"], "bonds_to_break": ["As145–H159"]}, "outcome": "One saddle was found on the path.", "values": [{"quantity": "barrier", "definition": "The energy of the saddle less that of the path's start.", "eV": {"r²SCAN+rVV10": 0.49, "HSE06-D3(BJ)": 0.62, "rev-vdW-DF2": 0.5, "RPBE": 0.45}, "agreement": "The slab's 3 methods with dispersion span 0.13 eV, or 27% of r²SCAN+rVV10's value.", "zero_point_term_to_add_eV": {"r²SCAN+rVV10": -0.1}}, {"quantity": "saddle's energy from the gas", "definition": "The energy of the saddle less that of the reactants apart. It's negative where the saddle lies below the gas's level.", "eV": {"r²SCAN+rVV10": -0.8, "HSE06-D3(BJ)": -0.88, "rev-vdW-DF2": -0.53, "RPBE": 0.18}, "agreement": "The slab's 3 methods with dispersion agree on the sign, and span 0.35 eV, or 44% of r²SCAN+rVV10's value. RPBE, without dispersion, has the opposite sign to r²SCAN+rVV10."}, {"quantity": "reverse barrier", "definition": "The energy of the saddle less that of the path's end.", "eV": {"r²SCAN+rVV10": 0.85, "HSE06-D3(BJ)": 0.88, "rev-vdW-DF2": 0.75, "RPBE": 0.66}, "agreement": "The slab's 3 methods with dispersion span 0.13 eV, or 15% of r²SCAN+rVV10's value.", "zero_point_term_to_add_eV": {"r²SCAN+rVV10": -0.08}}, {"quantity": "adsorption energy", "definition": "The energy of the path's start less that of the reactants apart. It's negative where the gas binds. In that state Ge11–As145 formed already, though none of the step's bonds has parted. Only places near the reacting sites were searched.", "eV": {"r²SCAN+rVV10": -1.29, "HSE06-D3(BJ)": -1.5, "rev-vdW-DF2": -1.03, "RPBE": -0.27}, "agreement": "The slab's 3 methods with dispersion agree on the sign, and span 0.47 eV, or 36% of r²SCAN+rVV10's value. RPBE, without dispersion, has the same sign as r²SCAN+rVV10."}, {"quantity": "reaction energy", "definition": "The energy of the path's end less that of the reactants apart. It's negative where the step releases energy. The product is the minimum in which this path ends, and may not be the lowest.", "eV": {"r²SCAN+rVV10": -1.65, "HSE06-D3(BJ)": -1.76, "rev-vdW-DF2": -1.29, "RPBE": -0.48}, "agreement": "The slab's 3 methods with dispersion agree on the sign, and span 0.47 eV, or 28% of r²SCAN+rVV10's value. RPBE, without dispersion, has the same sign as r²SCAN+rVV10."}, {"quantity": "reaction energy to the lowest product found", "definition": "The same equation's energy, to the lowest product of a separate search over sites and conformers, which a learned potential proposed and DFT relaxed. No path to that product was calculated. This case's series take this value. Its route or site, before it relaxed: AsHC(CH₃)₃ goes to a surface Ge atom and H to the other. In it Ge11 is bonded to H159, Ge27, Ge23 and Ge12; Ge15 is bonded to As145, Ge31, Ge27 and Ge16; As145 is bonded to H160, C146 and Ge15; H159 is bonded to Ge11.", "eV": {"r²SCAN+rVV10": -1.86, "HSE06-D3(BJ)": -1.96, "rev-vdW-DF2": -1.48, "RPBE": -0.57}, "agreement": "The slab's 3 methods with dispersion agree on the sign, and span 0.48 eV, or 26% of r²SCAN+rVV10's value. RPBE, without dispersion, has the same sign as r²SCAN+rVV10."}], "rate_constants": {"about": "log₁₀ of rates in s⁻¹ over one saddle at one site, by harmonic transition-state theory. Each takes its method's energies, and r²SCAN+rVV10's quantum vibrations of the atoms that the zero-point terms cover, with those under 50 cm⁻¹ raised to that. The spread is that of the methods with dispersion. It isn't the whole error, since tunnelling, other paths, anharmonic motion and the other atoms' entropy are left out. None is given where a barrier is too low for the theory, or from a molecule that the method binds by under 3kT. They haven't been checked against measurements, and aren't rates of growth or etching.", "tables": [{"of": "From the path's start over the saddle. The molecule can desorb instead, so this doesn't rank gases by how readily they react.", "rates": [{"celsius": 300, "log10_per_second": {"r²SCAN+rVV10": 9.1, "HSE06-D3(BJ)": 7.9, "rev-vdW-DF2": 9.0, "RPBE": 9.4}, "spread_in_decades": 1.2}, {"celsius": 400, "log10_per_second": {"r²SCAN+rVV10": 9.6, "HSE06-D3(BJ)": 8.7, "rev-vdW-DF2": 9.6, "RPBE": 9.9}, "spread_in_decades": 0.9}, {"celsius": 500, "log10_per_second": {"r²SCAN+rVV10": 10.0, "HSE06-D3(BJ)": 9.2, "rev-vdW-DF2": 10.0, "RPBE": 10.3}, "spread_in_decades": 0.8}]}, {"of": "Backwards from the path's end over the saddle.", "rates": [{"celsius": 300, "log10_per_second": {"r²SCAN+rVV10": 6.0, "HSE06-D3(BJ)": 5.7, "rev-vdW-DF2": 6.8, "RPBE": 7.7}, "spread_in_decades": 1.1}, {"celsius": 400, "log10_per_second": {"r²SCAN+rVV10": 7.0, "HSE06-D3(BJ)": 6.8, "rev-vdW-DF2": 7.7, "RPBE": 8.5}, "spread_in_decades": 0.9}, {"celsius": 500, "log10_per_second": {"r²SCAN+rVV10": 7.8, "HSE06-D3(BJ)": 7.6, "rev-vdW-DF2": 8.4, "RPBE": 9.0}, "spread_in_decades": 0.8}]}]}, "notes": ["The first path began above the adsorbed complex, and had its top at -0.72 eV from the reactants apart in r²SCAN+rVV10. So the potential also drove the step's bonds from that complex, and DFT tried the lowest of those paths. This record gives the second path. The first's last energy is -1.64 eV."], "states": {"about": "All of these are r²SCAN+rVV10's, unless a key names another method. An atom's number is its place in the cell, and a bonded neighbour is any atom within about 1.3 times the sum of the covalent radii, which at a saddle can be a mere contact. Energies count from the surface before the step, with any arriving gas far away. An imaginary wavenumber is from DFT's curvature along a direction that the optimiser's model gave, so its size is a lower limit. Stiff vibrations are the harmonic ones above 1300 cm⁻¹, of the atoms around the reacting bonds alone. Bader's charges are left out where their basins were doubtful, and on a slab with covalent bonds between like atoms, where their signs can mislead. Löwdin's are on another scale, and are too positive by the electrons that their orbitals miss, as their mean shows. A slab's gap and edges are those of the whole thin slab at its k-points, surface states and underside included, so they aren't the material's own. Those points omit Γ, so they can overstate even the slab's gap, and serve only to compare states. Where a molecule has no bound empty level, its LUMO is a state of its box. The dipole is the whole cell's, and is positive where its positive end is on top.", "in_order": [{"state": "the surface before the step", "is": "a minimum", "bonded_neighbours_Å": {"Ge11": "Ge27 2.44, Ge23 2.44, Ge12 2.53", "Ge15": "Ge27 2.53, Ge16 2.53, Ge31 2.53"}, "loewdin_charges_e": {"Ge11": 0.2, "Ge15": -0.09, "mean of all atoms": 0.03}, "gap_eV": {"r²SCAN+rVV10": 0.72, "HSE06-D3(BJ)": 1.07}, "band_edges_from_the_vacuum_eV": {"r²SCAN+rVV10": {"highest_filled": -5.14, "lowest_empty": -4.41}, "HSE06-D3(BJ)": {"highest_filled": -5.23, "lowest_empty": -4.15}}, "dipole_e_Å": -0.1}, {"state": "the arriving gas", "is": "a molecule of AsC₄H₁₁", "lengths_Å": {"As145–H159": 1.52}, "stiff_vibrations_per_cm": [2159, 2173], "bonded_neighbours_Å": {"As145": "H160 1.52, H159 1.52, C146 2.01", "H159": "As145 1.52"}, "loewdin_charges_e": {"As145": 0.2, "H159": 0.0, "mean of all atoms": 0.03}, "homo_lumo_gap_eV": {"r²SCAN+rVV10": 5.76, "HSE06-D3(BJ)": 5.99}}, {"state": "the path's start", "is": "a minimum", "energy_eV": -1.29, "lengths_Å": {"As145–Ge11": 2.5, "H159–Ge15": 3.4, "As145–H159": 1.51}, "stiff_vibrations_per_cm": [2167, 2225], "bonded_neighbours_Å": {"Ge11": "Ge23 2.47, Ge27 2.48, Ge12 2.60, As145 2.50", "Ge15": "Ge16 2.51, Ge31 2.52, Ge27 2.53", "As145": "H159 1.51, H160 1.51, C146 1.99, Ge11 2.50", "H159": "As145 1.51"}, "loewdin_charges_e": {"Ge11": 0.03, "Ge15": -0.16, "As145": 0.52, "H159": 0.04, "mean of all atoms": 0.03}, "gap_eV": {"r²SCAN+rVV10": 0.72, "HSE06-D3(BJ)": 1.07}, "dipole_e_Å": 0.64}, {"state": "the saddle", "is": "a saddle", "energy_eV": -0.8, "lengths_Å": {"As145–Ge11": 2.45, "H159–Ge15": 1.86, "As145–H159": 1.82}, "angles_deg": {"H159–As145–Ge11": 98, "As145–H159–Ge15": 141}, "imaginary_wavenumber_per_cm": 676, "stiff_vibrations_per_cm": [2158], "bonded_neighbours_Å": {"Ge11": "As145 2.45, Ge27 2.47, Ge23 2.48, Ge12 2.59", "Ge15": "H159 1.86, Ge27 2.50, Ge31 2.50, Ge16 2.50", "As145": "H160 1.52, H159 1.82, C146 2.01, Ge11 2.45", "H159": "As145 1.82, Ge15 1.86"}, "loewdin_charges_e": {"Ge11": 0.01, "Ge15": -0.08, "As145": 0.34, "H159": 0.04, "mean of all atoms": 0.03}, "gap_eV": {"r²SCAN+rVV10": 0.7, "HSE06-D3(BJ)": 1.05}, "dipole_e_Å": 0.47}, {"state": "the path's end", "is": "a minimum", "energy_eV": -1.65, "lengths_Å": {"As145–Ge11": 2.46, "H159–Ge15": 1.53, "As145–H159": 3.5}, "stiff_vibrations_per_cm": [2074, 2107], "bonded_neighbours_Å": {"Ge11": "As145 2.46, Ge27 2.46, Ge23 2.48, Ge12 2.60", "Ge15": "H159 1.53, Ge31 2.45, Ge27 2.45, Ge16 2.50", "As145": "H160 1.53, C146 2.02, Ge11 2.46", "H159": "Ge15 1.53"}, "loewdin_charges_e": {"Ge11": 0.03, "Ge15": 0.1, "As145": 0.15, "H159": 0.0, "mean of all atoms": 0.03}, "gap_eV": {"r²SCAN+rVV10": 0.72, "HSE06-D3(BJ)": 1.06}, "dipole_e_Å": 0.07}]}, "structures": {"about": "Positions in Å of the reacting groups and the atoms that hold them, with the vacuum along +z. The slab is periodic in its plane, so two bonded atoms may be printed a cell apart. The minima and saddles are r²SCAN+rVV10's.", "the path's start": "Ge11 8.84 7.99 15.13; Ge12 11.35 8.00 15.81; Ge15 8.62 11.98 15.70; Ge16 11.00 11.99 14.90; Ge23 8.10 5.88 14.10; Ge27 8.12 10.11 14.07; Ge31 8.09 13.87 14.12; As145 7.42 8.29 17.16; C146 7.01 6.98 18.61; C147 8.33 6.38 19.08; H148 8.83 5.83 18.28; H149 8.14 5.67 19.89; H150 9.02 7.14 19.46; C151 6.10 5.92 18.01; H152 6.57 5.39 17.18; H153 5.15 6.35 17.66; H154 5.86 5.18 18.78; C155 6.31 7.74 19.73; H156 6.95 8.51 20.17; H157 6.04 7.04 20.52; H158 5.39 8.21 19.38; H159 7.83 9.52 17.92; H160 6.04 8.71 16.74", "the saddle": "Ge11 8.82 8.04 15.22; Ge12 11.35 8.03 15.79; Ge15 8.65 11.91 15.52; Ge16 11.07 11.98 14.89; Ge23 8.09 5.92 14.16; Ge27 8.15 10.04 13.94; Ge31 8.05 13.91 14.14; As145 7.70 9.01 17.17; C146 7.51 7.89 18.83; C147 8.91 7.46 19.25; H148 9.39 6.84 18.48; H149 8.84 6.86 20.16; H150 9.55 8.31 19.46; C151 6.65 6.69 18.46; H152 7.11 6.08 17.67; H153 5.65 6.99 18.14; H154 6.54 6.04 19.35; C155 6.84 8.75 19.89; H156 7.44 9.62 20.14; H157 6.71 8.15 20.80; H158 5.85 9.08 19.57; H159 8.17 10.75 16.88; H160 6.26 9.08 16.72", "the path's end": "Ge11 8.75 7.98 15.43; Ge12 11.32 8.00 15.82; Ge15 8.72 11.97 15.25; Ge16 11.19 11.98 14.88; Ge23 8.10 5.94 14.18; Ge27 8.09 9.92 14.06; Ge31 8.06 14.00 14.04; As145 7.61 8.72 17.47; C146 7.23 7.05 18.54; C147 8.58 6.39 18.84; H148 9.05 6.01 17.93; H149 8.43 5.54 19.51; H150 9.27 7.09 19.33; C151 6.29 6.10 17.81; H152 6.69 5.80 16.84; H153 5.31 6.55 17.66; H154 6.15 5.19 18.41; C155 6.58 7.54 19.83; H156 7.24 8.22 20.38; H157 6.36 6.68 20.48; H158 5.64 8.05 19.64; H159 8.39 12.05 16.75; H160 6.25 8.78 16.79"}, "run_times": ["relaxations with the learned potential PET-MAD and D3(BJ) (144 atoms): 27 s on 8 vCPUs (AMD EPYC).", "r²SCAN+rVV10 relaxation in our DFT code, with the learned potential PET-MAD choosing the steps, 16 runs (144 to 162 atoms): 70 to 1,064 s each on 16 vCPUs (AMD EPYC, AMD EPYC 9755, Intel Xeon).", "r²SCAN+rVV10 single point in our DFT code, with a search for lower electronic states, 17 runs (144 to 160 atoms): 153 to 1,481 s each on 16 vCPUs (AMD EPYC, AMD EPYC 9755, Intel Xeon, Intel Xeon 6975P-C).", "search for the step's paths with the learned potential PET-MAD and D3(BJ) (160 atoms): 3,945 s on 16 vCPUs (AMD EPYC).", "r²SCAN+rVV10 relaxation of a molecule in our DFT code, with the learned potential PET-MAD choosing the steps (16 atoms): 36 s on 8 vCPUs (AMD EPYC).", "r²SCAN+rVV10 single point of a molecule in our DFT code, with a search for lower electronic states (16 atoms): 24 s on 8 vCPUs (AMD EPYC).", "r²SCAN+rVV10 search for saddles and their ends in our DFT code, with the learned potential PET-MAD choosing the steps, 2 runs (160 atoms): 3,185 to 3,460 s each on 16 vCPUs (AMD EPYC, AMD EPYC 9755).", "search for the lowest product with the learned potential PET-MAD and D3(BJ) (160 atoms): 456 s on 16 vCPUs (Intel Xeon).", "rev-vdW-DF2 single point in our DFT code, with a search for lower electronic states, 2 runs (144 to 160 atoms): 159 to 417 s each on 16 vCPUs (AMD EPYC, AMD EPYC 9755).", "RPBE single point in our DFT code, with a search for lower electronic states, 2 runs (144 to 160 atoms): 130 to 498 s each on 16 vCPUs (AMD EPYC, AMD EPYC 9755).", "HSE06-D3(BJ) single point in our DFT code, with a search for lower electronic states (160 atoms): 49 s on one H100.", "rev-vdW-DF2 single point of a molecule in our DFT code, with a search for lower electronic states (16 atoms): 18 s on 8 vCPUs (AMD EPYC).", "RPBE single point of a molecule in our DFT code, with a search for lower electronic states (16 atoms): 15 s on 8 vCPUs (AMD EPYC).", "HSE06-D3(BJ) single point of a molecule in our DFT code, with a search for lower electronic states (16 atoms): 27 s on 8 vCPUs (AMD EPYC).", "HSE06-D3(BJ) single point in our DFT code, with a search for lower electronic states (144 atoms): 44 s on one H200.", "rev-vdW-DF2 single points on 3 structures in our DFT code, with a search for lower electronic states, 2 runs (160 atoms): 879 to 1,486 s each on 16 vCPUs (AMD EPYC, AMD EPYC 9755).", "RPBE single points on 3 structures in our DFT code, with a search for lower electronic states, 2 runs (160 atoms): 1,213 to 1,413 s each on 16 vCPUs (AMD EPYC 9755, Intel Xeon).", "HSE06-D3(BJ) single points on 3 structures in our DFT code, with a search for lower electronic states, 2 runs (160 atoms): 128 to 130 s each on one H100.", "r²SCAN+rVV10 force constants by finite differences in our DFT code, 7 runs (144 to 160 atoms): 954 to 4,480 s each on 16 vCPUs (AMD EPYC, AMD EPYC 9755).", "r²SCAN+rVV10 force constants by finite differences in our DFT code (16 atoms): 74 s on 8 vCPUs (AMD EPYC).", "search for paths from the adsorbed complex with the learned potential PET-MAD and D3(BJ) (160 atoms): 3,197 s on 8 vCPUs (AMD EPYC 9755).", "r²SCAN+rVV10 search for a saddle in our DFT code, with the learned potential PET-MAD choosing the steps, 2 runs (160 atoms): 794 to 1,049 s each on 16 vCPUs (AMD EPYC 9755)."]}